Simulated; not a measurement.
{"formula": "TiSi", "space_group": "Cmcm", "property": "shifts of the vibrations at Γ with pressure", "method": {"name": "harmonic modes at Γ, from force constants by perturbation theory in r²SCAN, in cells with 2% less and more volume, with the shape and atoms relaxed", "program": "The DFT code, with our own scripts for the modes and their slopes", "known_error": "In our only test on a metal, Sb, the slope was nearly twice the measured one, while in 14 insulators without moments, half of 62 measured slopes, all under 10 cm⁻¹ per GPa, were met within 0.4."}, "notes": ["A Grüneisen parameter is −d ln ν/d ln V, and a slope is that times the frequency over the bulk modulus, both at zero pressure and 0 K.", "In our tests on 20 non-magnetic metals in r²SCAN, 1.5 times the k-points along each axis changed the highest line's Grüneisen parameter by 3% or less in 18, and by 10 and 14% in the other two.", "In our tests, two codes' Grüneisen parameters differed by up to 0.15 for lines above 170 cm⁻¹, and mostly by up to 0.4 for those from 90 to 150, and none under 90 was compared.", "The k-points can move a metal's low modes far: in our tests a denser mesh raised one by half in one metal, and made a large imaginary one real in another."], "caution": "Some of these results are doubtful; see the notes after them.", "structure": {"cell": {"a": 3.509, "b": 9.358, "c": 3.593}, "sites": [["Ti", "4c", 0, 0.144, 0.25], ["Si", "4c", 0, 0.4171, 0.25]], "relaxed_in": "r²SCAN", "starting_structure": "a calculated one from the Alexandria database"}, "values": {"highest_mode_slope_cm-1_per_GPa": 5.1, "highest_mode_gruneisen_parameter": 1.68, "least_gruneisen_parameter_of_modes_from_50_cm-1": 1.36, "modes": [{"frequency_cm-1": 193, "symmetry": "B1g", "allowed_in": "Raman", "gruneisen_parameter": 1.4, "slope_cm-1_per_GPa": 1.8, "kinetic_energy_and_motion": "Ti 60%, Si 40%"}, {"frequency_cm-1": 203, "symmetry": "B3g", "allowed_in": "Raman", "gruneisen_parameter": 1.89, "slope_cm-1_per_GPa": 2.5, "kinetic_energy_and_motion": "Ti 90%"}, {"frequency_cm-1": 246, "symmetry": "Ag", "allowed_in": "Raman", "gruneisen_parameter": 1.64, "slope_cm-1_per_GPa": 2.6, "kinetic_energy_and_motion": "Ti 90%"}, {"frequency_cm-1": 357, "symmetry": "B1g", "allowed_in": "Raman", "gruneisen_parameter": 1.59, "slope_cm-1_per_GPa": 3.7, "kinetic_energy_and_motion": "Si 60%, Ti 40%"}, {"frequency_cm-1": 360, "symmetry": "B2u", "allowed_in": "infrared", "gruneisen_parameter": 1.56, "slope_cm-1_per_GPa": 3.7, "kinetic_energy_and_motion": "Si 63%, Ti 37%"}, {"frequency_cm-1": 368, "symmetry": "B1u", "allowed_in": "infrared", "gruneisen_parameter": 1.56, "slope_cm-1_per_GPa": 3.8, "kinetic_energy_and_motion": "Si 63%, Ti 37%"}, {"frequency_cm-1": 403, "symmetry": "B3u", "allowed_in": "infrared", "gruneisen_parameter": 1.36, "slope_cm-1_per_GPa": 3.6, "kinetic_energy_and_motion": "Si 63%, Ti 37%"}, {"frequency_cm-1": 423, "symmetry": "Ag", "allowed_in": "Raman", "gruneisen_parameter": 1.56, "slope_cm-1_per_GPa": 4.3, "kinetic_energy_and_motion": "Si 90%; stretches Si–Si"}, {"frequency_cm-1": 461, "symmetry": "B3g", "allowed_in": "Raman", "gruneisen_parameter": 1.68, "slope_cm-1_per_GPa": 5.1, "kinetic_energy_and_motion": "Si 90%; stretches Si–Si"}], "bulk_modulus_GPa": 153, "percent_change_of_axes_for_1_percent_of_volume": {"a": 0.44, "b": 0.29, "c": 0.27}}, "ground_state": {"method": "r²SCAN", "program": "dft", "energy_above_hull_meV_per_atom": 0, "magnetic_order": "none"}, "notes_on_the_results": {"notes": ["If it's really a metal, free electrons largely hide the infrared lines.", "A separate calculation of its harmonic spectrum, by frozen waves, found no imaginary mode at its own wavevectors."]}, "run_times": {"this_property": ["r²SCAN relaxation in a fixed cell, 6 runs (4 atoms, 3,528 k-points): from 6 s (1 step) to 17 s (4 steps) on 16 vCPUs (AMD EPYC), summing to 69 s.", "r²SCAN DFPT Γ-point phonons with their ground state, 3 runs (4 atoms, 3,600 k-points): 2.9 to 3.6 min each on 16 vCPUs (AMD EPYC), summing to 9.7 min.", "Together these used 2.9 vCPU-hours."]}}